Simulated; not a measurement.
{"material": "amorphous In₅₈Zn₄₂ oxide", "family": "amorphous oxide semiconductors", "design": {"base": "In", "second": "Zn", "second_percent": 42, "third": null, "third_percent": 0, "fourth": null, "fourth_percent": 0}, "nominal_atomic_percent": {"In": 25.33, "O": 56.33, "Zn": 18.34}, "method": "One cell of this glass, which learned potentials quenched from the melt and DFT then relaxed. One cell's values scatter about the glass's. Springs kept the hot anions from pairing. So fast a quench leaves more disorder than a real glass has, and the composition may really crystallise or unmix. VASP then calculated the cells in r²SCAN+rVV10 at one k-point, without spin. A cell counts as relaxed if no force is over 0.15 eV/Å. A learned potential proposes how the ions follow a strain or a field, and directions in which it slides are pinned. That can leave one cell's modulus a fifth too high. The moduli are Voigt's averages, an upper bound. Neighbours are counted within 1.32 times the cation's usual distance to its three nearest anions, and their means are over the cations. The mean bond length averages each kind of bond's median. The formation energy is from the elements' crystals and molecules, whose runs had their own cutoff and k-meshes, with no correction. The electrons' responses are plain r²SCAN's. The spectrum is of independent electrons on a finer mesh, with the empty bands raised by HSE06's shift. Tauc's line is fitted where α is 30,000 to 200,000 per cm, and no gap is given where it ends well below the cells' lowest transitions. The index is at 633 nm, from ε∞ in a finite field, with that spectrum's dispersion.", "check_against_measurements": {"summary": "Against measurements on dense films and bulk glasses of oxides and oxynitrides, this method's mean error, and its root-mean-square error in a change, were: density 1% low and 5% (45 cases); Young's modulus 18% low and 21% (29 cases); index 1% high and 3% (34 cases); dielectric constant κ 3% low and 37% (76 cases); Tauc gap 13% low and 23% (31 cases, and 1 with no value). Over amorphous materials of all sorts, they were 1% high and 2% for 50 bond lengths, and 1% high and 13% for 53 coordination numbers. No formation energy or thermal conductivity was compared.", "properties": {"density": {"bar": "met", "least_change_taken_as_resolved": "12%"}, "Young's modulus": {"bar": "missed, with an error in a change of 21% (23% among films), against a bar of 11% and 64% for predicting no change", "least_change_taken_as_resolved": "26%"}, "refractive index": {"bar": "missed, with an error in a change of 4.1% among films, against a bar of 3.5% and 19% for predicting no change", "least_change_taken_as_resolved": "7%"}, "dielectric constant κ": {"bar": "missed, with an error in a change of 37% (45% among films), against a bar of 15% and 90% for predicting no change", "least_change_taken_as_resolved": "57%"}, "mean bond length": {"bar": "missed, with an error in a change of 2.7% among films, against a bar of 2% and 22% for predicting no change", "least_change_taken_as_resolved": "4%"}, "mean coordination number": {"bar": "missed, with an error in a change of 13% (15% among films), against a bar of 10% and 69% for predicting no change", "least_change_taken_as_resolved": "17%"}}}, "atoms_in_the_cell": {"In": 26, "O": 58, "Zn": 19}, "density_g_per_cm3": 6.486, "youngs_modulus_gpa": 101.741, "mean_coordination": 5.067, "mean_bond_length_angstrom": 2.111, "formation_energy_ev_per_atom": -1.679, "bulk_modulus_gpa": 106.196, "shear_modulus_gpa": 37.954, "failures": [], "structure_from_the_learned_potential": {"cubic_cell_side_angstrom": 10.993, "positions_angstrom": {"In": [[3.146, 5.504, 7.499], [7.008, 10.828, 8.567], [5.914, 2.561, 2.807], [8.775, 3.773, 1.972], [6.36, 1.066, 5.372], [5.855, 6.41, 2.37], [0.488, 9.099, 3.99], [9.083, 0.911, 3.634], [10.762, 5.248, 9.667], [8.817, 8.726, 1.523], [6.143, 7.8, 6.388], [10.58, 8.648, 9.664], [2.294, 0.189, 10.255], [6.357, 9.497, 3.488], [8.628, 5.587, 7.254], [9.165, 6.751, 4.214], [8.208, 2.994, 9.723], [9.247, 9.991, 6.323], [0.719, 6.235, 2.198], [4.832, 2.9, 10.352], [2.632, 6.037, 10.767], [3.427, 0.479, 2.49], [10.838, 0.881, 1.058], [6.126, 4.789, 5.146], [2.427, 3.328, 1.678], [5.35, 9.072, 0.473]], "O": [[1.645, 4.562, 3.139], [7.27, 3.947, 6.794], [6.699, 1.416, 9.972], [10.34, 2.37, 2.607], [4.404, 2.163, 1.474], [0.844, 1.254, 8.994], [3.592, 10.201, 0.668], [7.541, 6.42, 5.523], [5.029, 8.836, 5.044], [7.603, 7.675, 2.987], [3.72, 6.821, 9.185], [2.442, 1.379, 6.617], [6.475, 4.168, 9.96], [2.438, 1.903, 3.728], [4.102, 3.811, 8.35], [1.818, 1.444, 1.002], [5.163, 5.978, 6.817], [2.061, 7.196, 6.902], [5.205, 2.883, 4.832], [7.048, 9.976, 1.372], [1.162, 7.326, 9.834], [10.272, 5.553, 5.845], [9.91, 5.173, 3.037], [7.242, 6.489, 8.696], [7.694, 1.921, 1.957], [7.802, 10.479, 4.711], [5.364, 0.45, 3.524], [6.875, 4.522, 2.836], [9.03, 7.563, 10.829], [2.745, 10.043, 8.461], [2.455, 4.373, 5.825], [10.436, 7.852, 2.621], [5.965, 9.081, 9.491], [9.502, 3.883, 8.336], [0.884, 4.932, 0.446], [4.658, 5.775, 3.938], [3.626, 1.507, 9.399], [2.234, 9.829, 3.086], [9.731, 10.525, 2.192], [3.689, 4.391, 0.4], [10.816, 9.748, 7.789], [10.779, 2.762, 5.605], [2.449, 7.211, 1.45], [0.666, 9.983, 0.087], [4.895, 8.361, 2.409], [7.973, 2.253, 4.766], [1.796, 7.324, 4.084], [5.652, 0.451, 7.129], [6.071, 6.89, 0.354], [1.344, 4.449, 8.409], [7.58, 9.04, 7.294], [10.013, 6.816, 8.339], [9.403, 1.528, 10.7], [8.698, 0.869, 7.457], [8.78, 10.056, 9.727], [8.989, 4.568, 0.038], [10.104, 8.269, 5.393], [10.739, 10.93, 4.89]], "Zn": [[2.761, 5.661, 4.406], [1.252, 10.986, 7.482], [0.02, 3.763, 3.952], [5.897, 4.475, 8.079], [1.063, 1.349, 5.025], [2.008, 9.015, 1.206], [2.252, 2.679, 8.44], [3.497, 8.281, 3.843], [7.934, 8.291, 9.199], [7.641, 5.907, 10.652], [9.984, 0.596, 8.984], [5.528, 7.052, 9.361], [0.548, 4.227, 6.631], [7.732, 0.586, 0.481], [3.32, 2.727, 5.294], [3.905, 0.449, 7.711], [2.411, 8.19, 8.488], [8.923, 2.622, 6.488], [0.194, 7.159, 6.683]]}}, "structure_relaxed_by_dft": {"cubic_cell_side_angstrom": 10.969, "positions_angstrom": {"In": [[3.137, 5.49, 7.49], [6.997, 10.784, 8.561], [5.913, 2.547, 2.8], [8.77, 3.765, 1.963], [6.371, 1.09, 5.376], [5.807, 6.392, 2.36], [0.48, 9.087, 3.973], [9.08, 0.919, 3.622], [10.719, 5.284, 9.659], [8.791, 8.706, 1.499], [6.112, 7.784, 6.398], [10.568, 8.645, 9.649], [2.303, 0.178, 10.227], [6.344, 9.478, 3.492], [8.597, 5.572, 7.223], [9.126, 6.743, 4.191], [8.194, 2.981, 9.69], [9.228, 9.968, 6.302], [0.716, 6.224, 2.195], [4.827, 2.88, 10.35], [2.612, 5.982, 10.726], [3.443, 0.47, 2.48], [10.824, 0.886, 1.044], [6.11, 4.783, 5.122], [2.406, 3.309, 1.704], [5.342, 9.051, 0.474]], "O": [[1.633, 4.564, 3.15], [7.239, 3.929, 6.778], [6.689, 1.405, 9.948], [10.345, 2.373, 2.604], [4.414, 2.139, 1.461], [0.854, 1.251, 8.97], [3.592, 10.174, 0.662], [7.511, 6.417, 5.509], [5.011, 8.824, 5.051], [7.574, 7.659, 2.971], [3.696, 6.811, 9.164], [2.442, 1.357, 6.571], [6.465, 4.152, 9.968], [2.447, 1.921, 3.684], [4.09, 3.814, 8.363], [1.825, 1.436, 0.985], [5.137, 5.96, 6.793], [2.05, 7.175, 6.876], [5.197, 2.88, 4.826], [7.028, 9.954, 1.375], [1.13, 7.266, 9.795], [10.242, 5.521, 5.818], [9.878, 5.171, 3.026], [7.201, 6.44, 8.67], [7.693, 1.924, 1.945], [7.796, 10.465, 4.703], [5.364, 0.452, 3.529], [6.858, 4.522, 2.827], [9.025, 7.519, 10.798], [2.743, 10.018, 8.426], [2.434, 4.36, 5.832], [10.411, 7.848, 2.594], [5.953, 9.052, 9.463], [9.486, 3.881, 8.303], [0.863, 4.903, 0.458], [4.628, 5.768, 3.936], [3.634, 1.495, 9.377], [2.228, 9.825, 3.088], [9.702, 10.51, 2.17], [3.69, 4.375, 0.435], [10.787, 9.742, 7.774], [10.763, 2.742, 5.606], [2.447, 7.175, 1.422], [0.678, 9.95, 0.083], [4.874, 8.351, 2.412], [7.971, 2.277, 4.736], [1.776, 7.325, 4.073], [5.658, 0.436, 7.115], [6.051, 6.879, 0.352], [1.339, 4.461, 8.429], [7.575, 9.006, 7.279], [9.951, 6.838, 8.298], [9.393, 1.531, 10.662], [8.67, 0.862, 7.439], [8.763, 10.018, 9.726], [8.983, 4.554, 0.028], [10.072, 8.247, 5.374], [10.719, 10.906, 4.876]], "Zn": [[2.736, 5.659, 4.419], [1.251, 10.964, 7.437], [0.004, 3.784, 3.976], [5.886, 4.487, 8.081], [1.07, 1.352, 4.977], [2.019, 8.986, 1.221], [2.247, 2.688, 8.455], [3.492, 8.264, 3.863], [7.947, 8.228, 9.147], [7.613, 5.878, 10.642], [9.976, 0.588, 8.957], [5.504, 7.04, 9.359], [0.534, 4.208, 6.652], [7.73, 0.575, 0.482], [3.313, 2.731, 5.275], [3.906, 0.459, 7.676], [2.398, 8.175, 8.465], [8.911, 2.627, 6.483], [0.185, 7.144, 6.655]]}}, "run_times": ["melt and quench on the learned potential PET-MAD-S 1.6 (with VASP's single points, to correct its pressure), 5 runs (103 atoms): 2,804 to 4,118 s each on 16 vCPUs (AMD EPYC).", "r²SCAN+rVV10 relaxation in VASP, 6 runs (101 to 103 atoms): 1,009 to 6,127 s each on 16 vCPUs (AMD EPYC).", "r²SCAN response to a field in VASP, 4 runs (101 to 103 atoms): 3,116 to 4,192 s each on 16 vCPUs (AMD EPYC).", "r²SCAN+rVV10 force constants in VASP, 4 runs (101 to 103 atoms): 1,485 to 2,801 s each on 16 vCPUs (AMD EPYC).", "r²SCAN+rVV10 elastic constants in VASP, 6 runs (101 to 103 atoms): 2,424 to 3,614 s each on 16 vCPUs (AMD EPYC, Intel Xeon).", "HSE06 levels in VASP, 4 runs (101 to 103 atoms): 291 to 460 s each on 16 vCPUs (AMD EPYC).", "r²SCAN optical spectrum in VASP, 4 runs (101 to 103 atoms): 1,476 to 2,538 s each on 16 vCPUs (AMD EPYC).", "melt and quench on the learned potential PET-MAD-S 1.6 (101 atoms): 3,368 s on 16 vCPUs (AMD EPYC)."]}